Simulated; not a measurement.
{"pair": "Ne–Lu", "atomic_numbers": [10, 71], "series": ["Short-range repulsion between Ne and another atom", "Short-range repulsion between Lu and another atom"], "about": "The energy of two neutral atoms as they're pushed together, over that of the separate atoms in the same method. It sets how an ion scatters and slows in plasma etching, sputtering and implantation. Each value is that of the lowest electronic state found with the nuclei at rest. A real collision can be too fast to stay in that state, and can eject electrons, and in a solid the neighbours change the last few eV.", "method": "All-electron calculations in PySCF, spin-unrestricted, with scalar relativity (spin-free X2C), Gaussian nuclei, density fitting and no spin–orbit coupling. The basis is Dyall's uncontracted all-electron triple-zeta one, to which we added even-tempered diffuse functions, and d and f functions in its gaps. It has no counterpoise correction. Of the functionals, r²SCAN is the main one, and only ωB97M-V has a term for dispersion.", "search": "At each distance r²SCAN searched the spins and the numbers of filled σ, π, δ and φ orbitals, in the like double-zeta basis, with real orbitals and the symmetry C2v. It moved one electron at a time, tried the neighbouring distances' configurations and orbitals, and tried opposite spins on the two atoms. The other methods ranked up to twelve of its configurations within 2 eV of its lowest, in that basis. Its own lowest few and each of theirs were then run in the triple-zeta basis, where each method gives its lowest. They all start from r²SCAN's orbitals, so they can miss a state that it puts higher or lacks, as where Hartree–Fock would part the two spins further, or slide into another of the same symmetry. No solution's stability was tested, so one may be a saddle point, and too high. For each free atom, up to eight within 2 eV were run in every method. A d-block atom was also run from every high-spin filling of its s and d orbitals, and of their hybrids. Under about 100 eV, Hartree–Fock then made a like search of its own for the pair, and gives the lower of its two results. MP2 and CCSD(T) weren't run on that search's states.", "correlated_methods": "CCSD(T) is unrestricted MP2 in the triple-zeta basis, plus the difference between CCSD(T) and MP2 in the double-zeta one, without its highest empty orbitals. For the pair it's the lowest over the configurations that are lowest in r²SCAN, ωB97M-V or MP2. A run with an amplitude over 0.6 has broken down, and isn't counted, for the pair or for an atom. CCSD(T) also needs the same Hartree–Fock determinant in both bases. So under 100 eV it isn't given where a jump in the difference between their MP2 correlation energies suggests otherwise, as at about 0.2% of points. MP2 and CCSD(T) correlate the outer 33 of the 81 electrons, and are given only at distances where a gap still lies between those and the rest. In MP2 tests of four heavy pairs that freeze shallow shells, that raised the repulsion by up to 4% at 20 to 110 eV, and by up to 16% at a few eV.", "formulas": "ZBL, Kr–C and Molière aren't calculations of this pair. They're the general screened Coulomb formulas that simulators of sputtering and implantation use, with the last two on Firsov's screening length, as in SDTrimSP's manual (Mutzke et al., report IPP 2019-02).", "numerical_checks": "A sample of 89 pairs was searched again, about twice as widely. Atoms with open d shells are the hardest to search, and there is one such atom in 39 of those pairs, and two in 14. Of the sample's 1845 distances, the second search was over 0.05 eV lower at 5 (at worst by 0.08 eV, for Mg–La at 2.2 Å, or 4% of its energy of 2.11 eV), and the first at 4 (at worst by 0.12 eV, for Br–Zr at 2 Å, or 7.1% of its energy of -1.67 eV). At 24 test geometries of 12 pairs, a much finer grid, exact integrals on the same density, and dropping fewer nearly dependent functions each moved r²SCAN's repulsion by at most 0.004 eV, and at most 0.7%.", "lab_check": "This sort of pair hasn't been checked against measurements, which we have only for pairs of noble gases. Pairs of noble gases missed our check against 26 curves of 14 pairs, which were fitted to the scattering of fast beams between 1954 and 1974, and mostly come from one review (Leonas, Sov. Phys. Usp. 15, 266 (1973)). At the middles of those curves, from 0.4 to 78 eV, r²SCAN's closest approach is off by a mean 5.4% (the mark was 5%, the signed mean is +3.7% and the worst 13%), CCSD(T)'s by 5.4% and the ZBL formula's by 9.7%. In its changes between pairs, of a mean 0.61 Å, r²SCAN is off by 21% (the mark was a third), with the right sign in 219 of the 222 over 0.1 Å.", "doubts": ["Some of these results are doubtful; see the notes after them."], "free_atoms_in_r²SCAN": {"Ne": {"spin": 0, "highest_filled_level_eV": -13.97}, "Lu": {"spin": 1, "highest_filled_level_eV": -2.62}}, "energies_eV": [{"distance_Å": 0.25, "r²SCAN": 6806.2, "LDA": 6798.2, "PBE0": 6804.6, "ωB97M-V": 6807.8, "Hartree–Fock": 6800.0, "MP2": 6803.5, "CCSD(T)": 6802.8, "ZBL": 7533.0, "Kr–C": 7126.5, "Molière": 7152.5}, {"distance_Å": 0.3, "r²SCAN": 4394.6, "LDA": 4387.2, "PBE0": 4393.8, "ωB97M-V": 4397.1, "Hartree–Fock": 4393.2, "MP2": 4392.9, "CCSD(T)": 4393.5, "ZBL": 4893.7, "Kr–C": 4637.4, "Molière": 4826.3}, {"distance_Å": 0.35, "r²SCAN": 2913.3, "LDA": 2907.2, "PBE0": 2912.5, "ωB97M-V": 2915.1, "Hartree–Fock": 2911.7, "MP2": 2910.0, "CCSD(T)": 2910.9, "ZBL": 3317.6, "Kr–C": 3143.0, "Molière": 3407.7}, {"distance_Å": 0.4, "r²SCAN": 2000.0, "LDA": 1994.9, "PBE0": 1999.4, "ωB97M-V": 2001.5, "Hartree–Fock": 1998.5, "MP2": 1996.5, "CCSD(T)": 1997.3, "ZBL": 2325.4, "Kr–C": 2197.6, "Molière": 2483.8}, {"distance_Å": 0.45, "r²SCAN": 1419.6, "LDA": 1415.0, "PBE0": 1419.3, "ωB97M-V": 1421.1, "Hartree–Fock": 1419.3, "MP2": 1416.4, "CCSD(T)": 1417.5, "ZBL": 1674.2, "Kr–C": 1575.4, "Molière": 1852.2}, {"distance_Å": 0.5, "r²SCAN": 1031.9, "LDA": 1027.6, "PBE0": 1031.7, "ωB97M-V": 1033.4, "Hartree–Fock": 1032.7, "MP2": 1029.0, "CCSD(T)": 1030.4, "ZBL": 1232.2, "Kr–C": 1153.1, "Molière": 1404.8}, {"distance_Å": 0.6, "r²SCAN": 563.0, "LDA": 559.5, "PBE0": 563.1, "ωB97M-V": 564.6, "Hartree–Fock": 565.3, "MP2": 560.4, "CCSD(T)": 562.3, "ZBL": 702.8, "Kr–C": 649.5, "Molière": 837.4}, {"distance_Å": 0.7, "r²SCAN": 317.3, "LDA": 314.6, "PBE0": 317.6, "ωB97M-V": 318.8, "Hartree–Fock": 319.3, "MP2": 315.0, "CCSD(T)": 317.0, "ZBL": 422.4, "Kr–C": 385.4, "Molière": 515.7}, {"distance_Å": 0.8, "r²SCAN": 187.0, "LDA": 184.8, "PBE0": 187.5, "ωB97M-V": 188.5, "Hartree–Fock": 189.4, "MP2": 185.3, "CCSD(T)": 187.1, "ZBL": 263.9, "Kr–C": 237.8, "Molière": 324.8}, {"distance_Å": 0.9, "r²SCAN": 116.3, "LDA": 114.4, "PBE0": 116.7, "ωB97M-V": 117.3, "Hartree–Fock": 118.3, "MP2": 115.6, "CCSD(T)": 116.5, "ZBL": 169.8, "Kr–C": 151.1, "Molière": 207.9}, {"distance_Å": 1.0, "r²SCAN": 74.7, "LDA": 73.0, "PBE0": 75.11, "ωB97M-V": 75.59, "Hartree–Fock": 76.92, "MP2": 74.37, "CCSD(T)": 75.14, "ZBL": 112.0, "Kr–C": 98.12, "Molière": 134.8}, {"distance_Å": 1.1, "r²SCAN": 48.85, "LDA": 47.31, "PBE0": 49.24, "ωB97M-V": 49.68, "Hartree–Fock": 51.16, "MP2": 48.78, "CCSD(T)": 49.46, "ZBL": 75.45, "Kr–C": 64.83, "Molière": 88.26}, {"distance_Å": 1.2, "r²SCAN": 31.96, "LDA": 30.61, "PBE0": 32.33, "ωB97M-V": 32.7, "Hartree–Fock": 34.03, "MP2": 32.06, "CCSD(T)": 32.61, "ZBL": 51.76, "Kr–C": 43.4, "Molière": 58.29}, {"distance_Å": 1.3, "r²SCAN": 20.77, "LDA": 19.62, "PBE0": 21.1, "ωB97M-V": 21.41, "Hartree–Fock": 22.5, "MP2": 20.95, "CCSD(T)": 21.37, "ZBL": 36.09, "Kr–C": 29.35, "Molière": 38.76}, {"distance_Å": 1.4, "r²SCAN": 13.4, "LDA": 12.45, "PBE0": 13.69, "ωB97M-V": 13.94, "Hartree–Fock": 14.8, "MP2": 13.62, "CCSD(T)": 13.9, "ZBL": 25.55, "Kr–C": 20.02, "Molière": 25.93}, {"distance_Å": 1.5, "r²SCAN": 8.609, "LDA": 7.849, "PBE0": 8.877, "ωB97M-V": 9.06, "Hartree–Fock": 9.721, "MP2": 8.848, "CCSD(T)": 9.018, "ZBL": 18.35, "Kr–C": 13.74, "Molière": 17.44}, {"distance_Å": 1.6, "r²SCAN": 5.538, "LDA": 4.934, "PBE0": 5.78, "ωB97M-V": 5.91, "Hartree–Fock": 6.423, "MP2": 5.783, "CCSD(T)": 5.863, "ZBL": 13.34, "Kr–C": 9.486, "Molière": 11.78}, {"distance_Å": 1.8, "r²SCAN": 2.357, "LDA": 1.983, "PBE0": 2.555, "ωB97M-V": 2.609, "Hartree–Fock": 2.952, "MP2": 2.603, "CCSD(T)": 2.565, "ZBL": 7.301, "Kr–C": 4.58, "Molière": 5.433}, {"distance_Å": 2.0, "r²SCAN": 1.103, "LDA": 0.863, "PBE0": 1.257, "ωB97M-V": 1.271, "Hartree–Fock": 1.512, "MP2": 1.334, "CCSD(T)": 1.243, "ZBL": 4.155, "Kr–C": 2.242, "Molière": 2.538}, {"distance_Å": 2.2, "r²SCAN": 0.6, "LDA": 0.401, "PBE0": 0.711, "ωB97M-V": 0.708, "Hartree–Fock": 0.896, "MP2": 0.805, "CCSD(T)": 0.703, "ZBL": 2.44, "Kr–C": 1.11, "Molière": 1.197}, {"distance_Å": 2.4, "r²SCAN": 0.362, "LDA": 0.178, "PBE0": 0.421, "ωB97M-V": 0.412, "Hartree–Fock": 0.603, "MP2": 0.544, "CCSD(T)": 0.452, "ZBL": 1.47, "Kr–C": 0.554, "Molière": 0.57}, {"distance_Å": 2.6, "r²SCAN": 0.214, "LDA": 0.07, "PBE0": 0.255, "ωB97M-V": 0.246, "Hartree–Fock": 0.401, "MP2": 0.305, "CCSD(T)": 0.294, "ZBL": 0.903, "Kr–C": 0.278, "Molière": 0.273}, {"distance_Å": 2.8, "r²SCAN": 0.128, "LDA": 0.014, "PBE0": 0.155, "ωB97M-V": 0.147, "Hartree–Fock": 0.264, "MP2": 0.263, "CCSD(T)": 0.209, "ZBL": 0.563, "Kr–C": 0.141, "Molière": 0.132}, {"distance_Å": 3.0, "r²SCAN": 0.075, "LDA": -0.016, "PBE0": 0.091, "ωB97M-V": 0.085, "Hartree–Fock": 0.171, "MP2": 0.178, "CCSD(T)": 0.138, "ZBL": 0.355, "Kr–C": 0.072, "Molière": 0.064}, {"distance_Å": 3.25, "r²SCAN": 0.035, "LDA": -0.033, "PBE0": 0.043, "ωB97M-V": 0.037, "Hartree–Fock": 0.093, "MP2": 0.094, "CCSD(T)": 0.087, "ZBL": 0.203, "Kr–C": 0.031, "Molière": 0.026}], "closest_approach": {"about": "The turning point of a head-on collision with that energy in the centre-of-mass frame, by interpolating each method's energies.", "values": [{"energy_eV": 1, "distance_Å": {"r²SCAN": 2.03, "LDA": 1.963, "PBE0": 2.077, "ωB97M-V": 2.078, "Hartree–Fock": 2.153, "MP2": 2.108, "CCSD(T)": 2.071, "ZBL": 2.558, "Kr–C": 2.23, "Molière": 2.248}, "formulas'_errors_in_%_of_r²SCAN's_distance": {"ZBL": 26.0, "Kr–C": 9.9, "Molière": 10.8}, "of_the_methods_but_Hartree–Fock": {"spread_in_%_of_r²SCAN's_distance": 7.1, "against_ZBL": "all stop the atoms closer together"}}, {"energy_eV": 3, "distance_Å": {"r²SCAN": 1.741, "LDA": 1.707, "PBE0": 1.758, "ωB97M-V": 1.764, "Hartree–Fock": 1.796, "MP2": 1.762, "CCSD(T)": 1.76, "ZBL": 2.121, "Kr–C": 1.918, "Molière": 1.956}, "formulas'_errors_in_%_of_r²SCAN's_distance": {"ZBL": 21.8, "Kr–C": 10.1, "Molière": 12.3}, "of_the_methods_but_Hartree–Fock": {"spread_in_%_of_r²SCAN's_distance": 3.3, "against_ZBL": "all stop the atoms closer together"}}, {"energy_eV": 10, "distance_Å": {"r²SCAN": 1.466, "LDA": 1.448, "PBE0": 1.472, "ωB97M-V": 1.477, "Hartree–Fock": 1.493, "MP2": 1.472, "CCSD(T)": 1.476, "ZBL": 1.694, "Kr–C": 1.586, "Molière": 1.642}, "formulas'_errors_in_%_of_r²SCAN's_distance": {"ZBL": 15.5, "Kr–C": 8.2, "Molière": 12.0}, "of_the_methods_but_Hartree–Fock": {"spread_in_%_of_r²SCAN's_distance": 2.0, "against_ZBL": "all stop the atoms closer together"}}, {"energy_eV": 30, "distance_Å": {"r²SCAN": 1.215, "LDA": 1.205, "PBE0": 1.218, "ωB97M-V": 1.22, "Hartree–Fock": 1.231, "MP2": 1.216, "CCSD(T)": 1.22, "ZBL": 1.353, "Kr–C": 1.294, "Molière": 1.364}, "formulas'_errors_in_%_of_r²SCAN's_distance": {"ZBL": 11.4, "Kr–C": 6.5, "Molière": 12.2}, "of_the_methods_but_Hartree–Fock": {"spread_in_%_of_r²SCAN's_distance": 1.3, "against_ZBL": "all stop the atoms closer together"}}, {"energy_eV": 100, "distance_Å": {"r²SCAN": 0.933, "LDA": 0.929, "PBE0": 0.934, "ωB97M-V": 0.936, "Hartree–Fock": 0.938, "MP2": 0.932, "CCSD(T)": 0.934, "ZBL": 1.028, "Kr–C": 0.996, "Molière": 1.07}, "formulas'_errors_in_%_of_r²SCAN's_distance": {"ZBL": 10.1, "Kr–C": 6.6, "Molière": 14.7}, "of_the_methods_but_Hartree–Fock": {"spread_in_%_of_r²SCAN's_distance": 0.7, "against_ZBL": "all stop the atoms closer together"}}, {"energy_eV": 300, "distance_Å": {"r²SCAN": 0.71, "LDA": 0.709, "PBE0": 0.71, "ωB97M-V": 0.711, "Hartree–Fock": 0.711, "MP2": 0.709, "CCSD(T)": 0.71, "ZBL": 0.772, "Kr–C": 0.751, "Molière": 0.818}, "formulas'_errors_in_%_of_r²SCAN's_distance": {"ZBL": 8.7, "Kr–C": 5.7, "Molière": 15.1}, "of_the_methods_but_Hartree–Fock": {"spread_in_%_of_r²SCAN's_distance": 0.4, "against_ZBL": "all stop the atoms closer together"}}, {"energy_eV": 1000, "distance_Å": {"r²SCAN": 0.505, "LDA": 0.504, "PBE0": 0.505, "ωB97M-V": 0.505, "Hartree–Fock": 0.505, "MP2": 0.505, "CCSD(T)": 0.505, "ZBL": 0.536, "Kr–C": 0.524, "Molière": 0.565}, "formulas'_errors_in_%_of_r²SCAN's_distance": {"ZBL": 6.1, "Kr–C": 3.7, "Molière": 11.9}, "of_the_methods_but_Hartree–Fock": {"spread_in_%_of_r²SCAN's_distance": 0.2, "against_ZBL": "all stop the atoms closer together"}}, {"energy_eV": 3000, "distance_Å": {"r²SCAN": 0.3463, "LDA": 0.346, "PBE0": 0.3462, "ωB97M-V": 0.3464, "Hartree–Fock": 0.3462, "MP2": 0.3461, "CCSD(T)": 0.3462, "ZBL": 0.3637, "Kr–C": 0.3563, "Molière": 0.3696}, "formulas'_errors_in_%_of_r²SCAN's_distance": {"ZBL": 5.0, "Kr–C": 2.9, "Molière": 6.7}, "of_the_methods_but_Hartree–Fock": {"spread_in_%_of_r²SCAN's_distance": 0.1, "against_ZBL": "all stop the atoms closer together"}}]}, "momentum_transfer_cross_section": {"about": "The classical scattering integral of 1 − cos θ over the impact area, at that energy in the centre-of-mass frame, by our own quadrature. A calculated curve counts only where it's positive, so the pair's attraction is left out. The nuclear stopping is the energy that the moving atom loses to one at rest, integrated over the impact area, and so is that area times half its loss in a head-on collision. It's for the elements' mean masses, and leaves out electronic stopping.", "values": [{"energy_eV": 100, "area_Å²": {"r²SCAN": 3.25, "LDA": 3.21, "PBE0": 3.25, "ωB97M-V": 3.26, "Hartree–Fock": 3.3, "MP2": 3.24, "CCSD(T)": 3.26, "ZBL": 3.93, "Kr–C": 3.67, "Molière": 4.19}, "formulas'_errors_in_%_of_r²SCAN's_area": {"ZBL": 21.1, "Kr–C": 13.2, "Molière": 29.0}, "nuclear_stopping": {"Ne on Lu": {"energy_in_the_laboratory_eV": 112, "eV_Å²": {"r²SCAN": 67.1, "ZBL": 81.3}}, "Lu on Ne": {"energy_in_the_laboratory_eV": 967, "eV_Å²": {"r²SCAN": 582.0, "ZBL": 705.0}}}}, {"energy_eV": 300, "area_Å²": {"r²SCAN": 1.91, "LDA": 1.9, "PBE0": 1.91, "ωB97M-V": 1.92, "Hartree–Fock": 1.92, "MP2": 1.9, "CCSD(T)": 1.91, "ZBL": 2.29, "Kr–C": 2.16, "Molière": 2.54}, "formulas'_errors_in_%_of_r²SCAN's_area": {"ZBL": 19.6, "Kr–C": 13.1, "Molière": 33.0}, "nuclear_stopping": {"Ne on Lu": {"energy_in_the_laboratory_eV": 335, "eV_Å²": {"r²SCAN": 119.0, "ZBL": 142.0}}, "Lu on Ne": {"energy_in_the_laboratory_eV": 2901, "eV_Å²": {"r²SCAN": 1030.0, "ZBL": 1230.0}}}}, {"energy_eV": 1000, "area_Å²": {"r²SCAN": 1.01, "LDA": 1.0, "PBE0": 1.01, "ωB97M-V": 1.01, "Hartree–Fock": 1.01, "MP2": 1.0, "CCSD(T)": 1.01, "ZBL": 1.15, "Kr–C": 1.1, "Molière": 1.3}, "formulas'_errors_in_%_of_r²SCAN's_area": {"ZBL": 14.5, "Kr–C": 9.1, "Molière": 28.9}, "nuclear_stopping": {"Ne on Lu": {"energy_in_the_laboratory_eV": 1115, "eV_Å²": {"r²SCAN": 208.0, "ZBL": 238.0}}, "Lu on Ne": {"energy_in_the_laboratory_eV": 9670, "eV_Å²": {"r²SCAN": 1800.0, "ZBL": 2070.0}}}}, {"energy_eV": 3000, "area_Å²": {"r²SCAN": 0.5, "LDA": 0.499, "PBE0": 0.5, "ωB97M-V": 0.5, "Hartree–Fock": 0.5, "MP2": 0.499, "CCSD(T)": 0.499, "ZBL": 0.558, "Kr–C": 0.535, "Molière": 0.601}, "formulas'_errors_in_%_of_r²SCAN's_area": {"ZBL": 11.5, "Kr–C": 6.9, "Molière": 20.2}, "nuclear_stopping": {"Ne on Lu": {"energy_in_the_laboratory_eV": 3346, "eV_Å²": {"r²SCAN": 310.0, "ZBL": 346.0}}, "Lu on Ne": {"energy_in_the_laboratory_eV": 29011, "eV_Å²": {"r²SCAN": 2690.0, "ZBL": 3000.0}}}}]}, "electronic_states": {"about": "In r²SCAN. The screening is the energy as a share of the bare nuclei's repulsion. The spin is the excess of electrons with one spin over those with the other, or 2S. Where S² is well over S(S + 1), the determinant mixes several spin states, and its spin needn't be the true ground state's. Other methods' spins are given where their lowest configuration's differs. A dipole is positive if the second atom's end is. The next configuration's energy is over the lowest's, and is given only where one that was run lies within 1 eV. It has to differ in its numbers of σ, π, δ or φ electrons, or of doubly filled orbitals.", "values": [{"distance_Å": 0.25, "screening": 0.166, "electrons": "29 σ, 32 π, 16 δ, 4 φ", "spin": 1, "S²": 0.75, "highest_filled_level_eV": -3.11, "dipole_D": -1.65, "starts_tried": 6}, {"distance_Å": 0.3, "screening": 0.129, "electrons": "29 σ, 32 π, 16 δ, 4 φ", "spin": 1, "S²": 0.75, "highest_filled_level_eV": -3.35, "dipole_D": -1.7, "starts_tried": 8}, {"distance_Å": 0.35, "screening": 0.0997, "electrons": "29 σ, 32 π, 16 δ, 4 φ", "spin": 1, "S²": 0.75, "highest_filled_level_eV": -4.36, "dipole_D": 0.46, "next_configuration_eV": 0.59, "starts_tried": 13}, {"distance_Å": 0.4, "screening": 0.0782, "electrons": "30 σ, 32 π, 15 δ, 4 φ", "spin": 1, "S²": 0.75, "highest_filled_level_eV": -5.44, "dipole_D": 1.72, "starts_tried": 7}, {"distance_Å": 0.45, "screening": 0.0625, "electrons": "30 σ, 32 π, 15 δ, 4 φ", "spin": 1, "S²": 0.76, "highest_filled_level_eV": -4.56, "dipole_D": 1.75, "starts_tried": 12}, {"distance_Å": 0.5, "screening": 0.0505, "electrons": "30 σ, 32 π, 15 δ, 4 φ", "spin": 1, "S²": 0.76, "highest_filled_level_eV": -3.8, "dipole_D": 1.7, "starts_tried": 14}, {"distance_Å": 0.6, "screening": 0.033, "electrons": "30 σ, 32 π, 15 δ, 4 φ", "spin": 1, "S²": 0.76, "highest_filled_level_eV": -2.62, "dipole_D": 1.22, "starts_tried": 14}, {"distance_Å": 0.7, "screening": 0.0217, "electrons": "31 σ, 32 π, 14 δ, 4 φ", "spin": 1, "S²": 1.76, "highest_filled_level_eV": -2.75, "dipole_D": -4.44, "spin_in_other_methods": {"LDA": 3, "PBE0": 3, "ωB97M-V": 3, "Hartree–Fock": 3, "CCSD(T)": 3}, "next_configuration_eV": 0.17, "starts_tried": 18}, {"distance_Å": 0.8, "screening": 0.0146, "electrons": "31 σ, 32 π, 14 δ, 4 φ", "spin": 1, "S²": 1.76, "highest_filled_level_eV": -3.24, "dipole_D": -2.98, "spin_in_other_methods": {"LDA": 3, "PBE0": 3, "ωB97M-V": 3, "Hartree–Fock": 3, "MP2": 3, "CCSD(T)": 3}, "starts_tried": 25}, {"distance_Å": 0.9, "screening": 0.0102, "electrons": "32 σ, 32 π, 13 δ, 4 φ", "spin": 1, "S²": 0.8, "highest_filled_level_eV": -3.63, "dipole_D": -2.77, "spin_in_other_methods": {"Hartree–Fock": 3, "MP2": 3}, "next_configuration_eV": 0.18, "starts_tried": 26}, {"distance_Å": 1.0, "screening": 0.00731, "electrons": "32 σ, 32 π, 13 δ, 4 φ", "spin": 1, "S²": 0.77, "highest_filled_level_eV": -3.28, "dipole_D": -2.51, "next_configuration_eV": 0.97, "starts_tried": 15}, {"distance_Å": 1.1, "screening": 0.00526, "electrons": "32 σ, 32 π, 13 δ, 4 φ", "spin": 1, "S²": 0.77, "highest_filled_level_eV": -2.7, "dipole_D": -2.0, "next_configuration_eV": 0.83, "starts_tried": 14}, {"distance_Å": 1.2, "screening": 0.00375, "electrons": "32 σ, 32 π, 13 δ, 4 φ", "spin": 1, "S²": 0.76, "highest_filled_level_eV": -2.41, "dipole_D": -1.7, "next_configuration_eV": 0.73, "starts_tried": 14}, {"distance_Å": 1.3, "screening": 0.00264, "electrons": "32 σ, 32 π, 13 δ, 4 φ", "spin": 1, "S²": 0.76, "highest_filled_level_eV": -2.28, "dipole_D": -1.61, "next_configuration_eV": 0.68, "starts_tried": 19}, {"distance_Å": 1.4, "screening": 0.00183, "electrons": "32 σ, 32 π, 13 δ, 4 φ", "spin": 1, "S²": 0.77, "highest_filled_level_eV": -2.24, "dipole_D": -1.64, "next_configuration_eV": 0.64, "starts_tried": 19}, {"distance_Å": 1.5, "screening": 0.00126, "electrons": "32 σ, 32 π, 13 δ, 4 φ", "spin": 1, "S²": 0.77, "highest_filled_level_eV": -2.25, "dipole_D": -1.74, "next_configuration_eV": 0.59, "starts_tried": 19}, {"distance_Å": 1.6, "screening": 0.000867, "electrons": "32 σ, 32 π, 13 δ, 4 φ", "spin": 1, "S²": 0.78, "highest_filled_level_eV": -2.28, "dipole_D": -1.87, "next_configuration_eV": 0.52, "starts_tried": 19}, {"distance_Å": 1.8, "screening": 0.000415, "electrons": "32 σ, 32 π, 13 δ, 4 φ", "spin": 1, "S²": 0.8, "highest_filled_level_eV": -2.36, "dipole_D": -2.13, "next_configuration_eV": 0.34, "starts_tried": 19}, {"distance_Å": 2.0, "screening": 0.000216, "electrons": "32 σ, 32 π, 13 δ, 4 φ", "spin": 1, "S²": 0.82, "highest_filled_level_eV": -2.43, "dipole_D": -2.26, "next_configuration_eV": 0.16, "starts_tried": 19}, {"distance_Å": 2.2, "screening": 0.000129, "electrons": "32 σ, 32 π, 13 δ, 4 φ", "spin": 1, "S²": 0.83, "highest_filled_level_eV": -2.47, "dipole_D": -2.22, "next_configuration_eV": 0.05, "starts_tried": 19}, {"distance_Å": 2.4, "screening": 8.5e-05, "electrons": "32 σ, 33 π, 12 δ, 4 φ", "spin": 1, "S²": 0.89, "highest_filled_level_eV": -2.46, "dipole_D": -1.46, "next_configuration_eV": 0.01, "starts_tried": 19}, {"distance_Å": 2.6, "screening": 5.45e-05, "electrons": "32 σ, 33 π, 12 δ, 4 φ", "spin": 1, "S²": 0.89, "highest_filled_level_eV": -2.51, "dipole_D": -1.11, "next_configuration_eV": 0.04, "starts_tried": 19}, {"distance_Å": 2.8, "screening": 3.51e-05, "electrons": "32 σ, 33 π, 12 δ, 4 φ", "spin": 1, "S²": 0.89, "highest_filled_level_eV": -2.55, "dipole_D": -0.83, "next_configuration_eV": 0.05, "starts_tried": 20}, {"distance_Å": 3.0, "screening": 2.19e-05, "electrons": "32 σ, 33 π, 12 δ, 4 φ", "spin": 1, "S²": 0.89, "highest_filled_level_eV": -2.57, "dipole_D": -0.6, "next_configuration_eV": 0.04, "starts_tried": 19}, {"distance_Å": 3.25, "screening": 1.12e-05, "electrons": "32 σ, 33 π, 12 δ, 4 φ", "spin": 1, "S²": 0.89, "highest_filled_level_eV": -2.59, "dipole_D": -0.39, "next_configuration_eV": 0.03, "starts_tried": 19}]}, "convergence_with_the_basis": [{"distance_Å": 0.35, "r²SCAN_eV": {"double_zeta": 2947.0, "triple_zeta": 2913.3, "quadruple_zeta": 2909.5}, "triple_over_quadruple_in_%": 0.1}, {"distance_Å": 0.7, "r²SCAN_eV": {"double_zeta": 322.8, "triple_zeta": 317.3, "quadruple_zeta": 316.6}, "triple_over_quadruple_in_%": 0.2}, {"distance_Å": 1.2, "r²SCAN_eV": {"double_zeta": 32.2, "triple_zeta": 31.96, "quadruple_zeta": 31.84}, "triple_over_quadruple_in_%": 0.4}, {"distance_Å": 1.8, "r²SCAN_eV": {"double_zeta": 2.388, "triple_zeta": 2.357, "quadruple_zeta": 2.353}, "triple_over_quadruple_in_%": 0.2}], "against_VASP": {"about": "How close VASP's PAW files can come. These are other runs than those above: r²SCAN without spin and with Fermi smearing of 0.3 eV, for the pair and its atoms, so that both codes treat spin and occupations alike. The values are free energies. VASP had its PBE-made files, a cubic box of 11 Å and the stated cutoff. Its error is against PySCF with all electrons, and includes those of its frozen cores, its overlapping spheres, its cutoff and its box, and that of PySCF's basis. The box's reached 3.5% in tests with Cs, at 3 eV. VASP's error is given as a percentage only where the all-electron repulsion is over 3 eV. A null is a run that didn't converge or finish, as VASP's may not where its spheres overlap far.", "values": [{"distance_Å": 0.9, "all_electrons_eV": 116.4, "VASP_eV": {"Ne and Lu_3 at 400 eV": 155.4, "Ne and Lu at 400 eV": 194.9, "Ne_GW and Lu at 900 eV": 226.6}, "error_in_%": {"Ne and Lu_3 at 400 eV": 33.5, "Ne and Lu at 400 eV": 67.5, "Ne_GW and Lu at 900 eV": 94.7}}, {"distance_Å": 1.0, "all_electrons_eV": 74.87, "VASP_eV": {"Ne and Lu_3 at 400 eV": 100.6, "Ne and Lu at 400 eV": 124.4, "Ne_GW and Lu at 900 eV": 142.8}, "error_in_%": {"Ne and Lu_3 at 400 eV": 34.3, "Ne and Lu at 400 eV": 66.1, "Ne_GW and Lu at 900 eV": 90.7}}, {"distance_Å": 1.1, "all_electrons_eV": 48.97, "VASP_eV": {"Ne and Lu_3 at 400 eV": 63.91, "Ne and Lu at 400 eV": 77.53, "Ne_GW and Lu at 900 eV": 86.65}, "error_in_%": {"Ne and Lu_3 at 400 eV": 30.5, "Ne and Lu at 400 eV": 58.3, "Ne_GW and Lu at 900 eV": 77.0}}, {"distance_Å": 1.2, "all_electrons_eV": 32.05, "VASP_eV": {"Ne and Lu_3 at 400 eV": 40.2, "Ne and Lu at 400 eV": 47.12, "Ne_GW and Lu at 900 eV": 50.77}, "error_in_%": {"Ne and Lu_3 at 400 eV": 25.4, "Ne and Lu at 400 eV": 47.0, "Ne_GW and Lu at 900 eV": 58.4}}, {"distance_Å": 1.3, "all_electrons_eV": 20.84, "VASP_eV": {"Ne and Lu_3 at 400 eV": 25.12, "Ne and Lu at 400 eV": 28.16, "Ne_GW and Lu at 900 eV": 29.18}, "error_in_%": {"Ne and Lu_3 at 400 eV": 20.6, "Ne and Lu at 400 eV": 35.2, "Ne_GW and Lu at 900 eV": 40.0}}, {"distance_Å": 1.4, "all_electrons_eV": 13.46, "VASP_eV": {"Ne and Lu_3 at 400 eV": 15.61, "Ne and Lu at 400 eV": 16.77, "Ne_GW and Lu at 900 eV": 16.88}, "error_in_%": {"Ne and Lu_3 at 400 eV": 15.9, "Ne and Lu at 400 eV": 24.5, "Ne_GW and Lu at 900 eV": 25.4}}, {"distance_Å": 1.5, "all_electrons_eV": 8.675, "VASP_eV": {"Ne and Lu_3 at 400 eV": 9.6, "Ne and Lu at 400 eV": 10.12, "Ne_GW and Lu at 900 eV": 10.07}, "error_in_%": {"Ne and Lu_3 at 400 eV": 10.7, "Ne and Lu at 400 eV": 16.6, "Ne_GW and Lu at 900 eV": 16.0}}, {"distance_Å": 1.6, "all_electrons_eV": 5.6, "VASP_eV": {"Ne and Lu_3 at 400 eV": 5.819, "Ne and Lu at 400 eV": 6.261, "Ne_GW and Lu at 900 eV": 6.227}, "error_in_%": {"Ne and Lu_3 at 400 eV": 3.9, "Ne and Lu at 400 eV": 11.8, "Ne_GW and Lu at 900 eV": 11.2}}, {"distance_Å": 1.8, "all_electrons_eV": 2.399, "VASP_eV": {"Ne and Lu_3 at 400 eV": 2.184, "Ne and Lu at 400 eV": 2.587, "Ne_GW and Lu at 900 eV": 2.574}}, {"distance_Å": 2.0, "all_electrons_eV": 1.114, "VASP_eV": {"Ne and Lu_3 at 400 eV": 0.999, "Ne and Lu at 400 eV": 1.192, "Ne_GW and Lu at 900 eV": 1.171}}]}, "notes_on_the_results": {"doubts": ["At 0.9 Å a coupled-cluster amplitude is over 0.25, so one determinant describes the pair poorly, and MP2 and CCSD(T) are less sure there."]}, "run_times": ["a free atom's levels in PySCF, in r²SCAN and then Hartree–Fock, to choose its frozen core, 2 runs (1 atoms): 2 to 18 s each on 16 vCPUs (AMD EPYC).", "all-electron runs of a free atom in PySCF: a search of its configurations in r²SCAN, and then LDA, PBE0, ωB97M-V, Hartree–Fock, MP2 and CCSD(T), 2 runs (1 atoms): 15 to 193 s each on 16 vCPUs (AMD EPYC).", "all-electron runs of the pair at each distance in PySCF: a search of its configurations in r²SCAN, and then LDA, PBE0, ωB97M-V, Hartree–Fock, MP2 and CCSD(T) (2 atoms): 6,944 s on 32 vCPUs (Intel Xeon).", "a search of the pair's configurations, in all-electron Hartree–Fock in PySCF (2 atoms): 4,187 s on 16 vCPUs (AMD EPYC).", "all-electron runs of a free atom in PySCF, from each high-spin filling of its s and d orbitals: r²SCAN, LDA, PBE0, ωB97M-V, Hartree–Fock, MP2 and CCSD(T) (1 atoms): 280 s on 16 vCPUs (AMD EPYC).", "all-electron r²SCAN single points without spin in PySCF, of the pair and its atoms (2 atoms): 226 s on 16 vCPUs (AMD EPYC)."]}